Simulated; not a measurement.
{"subject": "A step of wet etching: the Si–O bond of Si(CH₃)₂–O in the ring Si(CH₃)₂O(SiH₂O), attacked in water by water, with 3 further water molecules", "context": "The cluster is a free molecule that stands for one site of a low-k organosilicate, with no lattice to hold it. The etchant is met in rinses and every aqueous bath. Clusters and etchants are crossed systematically, so this needn't be a workable etch, and one step's rate isn't a film's etch rate.", "cluster_smiles": "C[Si:1]1(C)O[SiH2][O:2]1", "etchant_smiles": "[OH2:3]", "numbered_atoms": "1 is the centre, 2 leaves it, and 3 or an atom like it attacks. Protons on N, O, S and halogens are free to move, so the names are of the starting forms.", "total_charge": 0, "method": {"search": "A learned potential (OrbMol-v2), with a correction for the solvent that we fitted to DFT, searched at random for the complexes, intermediates and saddles, with protons passing directly or by way of the other molecules. It kept only paths on which the named etchant breaks the named bond, though a water may bind the centre too, and which leave the cluster's other bonds whole. So an attack by another of the molecules, on another bond or on a capping group may be faster. Most of that search ran on a quicker network that we taught to copy the potential, which then refined the lowest. All structures are closed shells, so no path by way of radicals, or of the solid's own electrons and holes, was searched.", "structures_and_vibrations": "B3LYP-D4 in PySCF, in a C-PCM continuum of water with SMD's radii (but at least 2 Å for metals), then converged the lowest candidates, followed each saddle downhill to both its ends by relaxations in short steps, and gave the vibrations, by differences of its forces. Its basis is def2-SVP on H to F, and def2-TZVP on heavier atoms without the main groups' f functions, with diffuse functions on N, chalcogens and halogens. Every structure, vibration and energy here is from DFT or beyond. ", "energies": "Final energies are single points by PySCF, in the def2-TZVPD basis with density fitting, in SMD's continuum of water at 25 °C, with SMD18's radii for Br and I and at least 2 Å for each metal. Elements past Kr have def2's scalar-relativistic core potentials, and there is no other relativity, no spin–orbit coupling and no counterpoise correction. The second continuum is C-PCM, with 1.2 times the van der Waals radii (1.32 Å for H, and at least 2.4 Å for metals) and no surface tensions. The values in a vacuum are on the same structures. There most ions with two or more negative charges don't bind their last electrons, which only the basis holds in. CCSD(T) is a composite estimate of its basis limit in a vacuum, with ωB97M-V's solvation energy added: Hartree–Fock in quadruple zeta, MP2's correlation extrapolated from triple and quadruple zeta (both by PySCF), and Psi4's DLPNO-CCSD(T) less its local MP2 in triple zeta, with its normal cut-offs, but for a tight one on pairs and looser ones on triples. The bases are jun-cc-pV(n+d)Z for H, B to F and Al to Cl, cc-pwCVnZ for the d block, and aug-cc-pwCVnZ less its highest diffuse shell for the heavier p block, with core potentials from Cu on. The d block's outer cores and the heavier p block's d shells are correlated, and other cores are frozen. On 14 small reactions of ours, the local approximation was 0.014 eV (0.6% of their mean size) from canonical CCSD(T) on average, and at most 0.04 eV (3%), and bound every complex a little too weakly.", "charges_and_bond_orders": "Charges, Wiberg's bond orders (both in intrinsic atomic orbitals) and frontier levels are ωB97M-V's in SMD. Atoms are numbered by their lines in that point's own structure, and angles are in degrees.", "free_energies": "A free energy adds to each method's energy the zero-point and thermal terms of a rigid rotor and harmonic oscillator, with Grimme's free-rotor entropy for soft modes, at 1 mol/L. Each state is the lowest arrangement that was found for it, with no symmetry number or entropy of conformers, so values are for one bond. Changes of conformer and of hydrogen bonds, the moves of protons away from an intermediate's centre or within the reactants' and products' complexes, and a metal's uptake of water are all taken to be fast.", "barriers_and_rates": "The barrier is the largest rise in free energy along the path, from the separate reactants, their complex, or any intermediate that is reached before that rise's top. B3LYP-D4, with estimated thermal terms, judges which minima off the path are so reached. But where such a minimum seemed deep enough to raise the barrier, and its way in lay within about 30 kJ/mol of that top, ωB97M-V at 25 °C settles it for all methods. Every method's barrier is along the path that is lowest by ωB97M-V, which needn't be its own lowest. Rates are Eyring's, with no tunnelling or recrossing. The continuum is that of pure water at 25 °C at every temperature, which is a rough stand-in for a hot or concentrated bath, and its own entropy is counted in the energy. Bringing molecules together costs a gas's entropy here, so a barrier from the separate reactants probably grows too fast with temperature, by roughly 15 kJ/mol in 100 K, and these rates give no reliable activation energy."}, "known_errors": "These calculations missed their check against measurements, in every method. On 31 measured rates of molecules in water, ωB97M-V's barriers are 13 kJ/mol (17%) off on average, which is over a hundredfold in rate. It orders 49 of 53 clearly different pairs of molecules' rates rightly, but its differences are about as far off as the measured ones are large. Against 19 etch rates of Si, Ge and their compounds, each taken as one site's barrier, it's 27 kJ/mol (30%) off, and orders only 16 of 21 clear pairs rightly, so it doesn't predict selectivities. Its 22 activation energies are 30 kJ/mol (51%) too low on average. No molecule tested an oxidation, fluoride's attack on Si, or any bond of Si or Ge but Si–O, and nothing tested HfO₂, ZrO₂, a low-k film or any III–V compound but AlN. For Si–O bonds, ωB97M-V's barriers are 13 kJ/mol (19%) too high on average for four methylsiloxanes with H₃O⁺ and OH⁻, but 30 (30%) too low against six etch rates of silica. In our own tests, three new searches in place of the one, with an earlier and less thorough way of following them up, moved 102 barriers by 4 kJ/mol (6%) on average, 13 of them by over 10, and by at most 26. Converging and vibrating the structures again in a triple-zeta basis on every atom moved 21 smaller cases' barriers by 1.2 kJ/mol (1.4%) on average, and by at most 4. The forces leave out the grid's response. Adding it, on a finer grid, moved 34 structures' free energies by 0.3 kJ/mol on average (0.4% of a typical barrier), and by at most 3.", "separate_reactants": {"about": "The zero of every level is the cluster alone at 1 mol/L, and the etchant together with its waters at 13.8 mol/L, which is pure water's 55.3 shared among such clusters, each in the continuum.", "cluster": {"centre": "Si2", "centre's_charge": 1.71, "centre's_neighbours": [{"atoms": "Si2–O6", "group": "O(Si), which leaves", "length_ang": 1.71, "bond_order": 0.67, "charge": -1.05, "hydrogen_bonds_accepted": 0}, {"atoms": "Si2–C1", "group": "CH₃", "length_ang": 1.841, "bond_order": 0.84, "charge": -0.92, "angle_from_the_leaving_atom": 113}, {"atoms": "Si2–C3", "group": "CH₃", "length_ang": 1.841, "bond_order": 0.84, "charge": -0.92, "angle_from_the_leaving_atom": 113}, {"atoms": "Si2–O4", "group": "O(Si)", "length_ang": 1.71, "bond_order": 0.67, "charge": -1.05, "hydrogen_bonds_accepted": 0, "angle_from_the_leaving_atom": 87}], "highest_filled_eV": -10.425, "lowest_empty_eV": 1.013}, "etchant_with_its_waters": {"molecules": "4 H₂O", "highest_filled_eV": -11.552}}, "mechanism": "associative: the centre takes a new group, and the bond breaks afterwards", "lowest_path_found": [{"point": "the reactants' complex", "molecules": "Si₂C₂H₈O₂ + 4 H₂O", "free_energy_at_25_C_kJ_per_mol": {"ωB97M-V": 24.3, "PBE0-D3(BJ)": 21.5, "r²SCAN-D4": 23.8, "LC-ωPBE-D3(BJ)": 22.9, "CCSD(T)": 24.9, "ωB97M-V in C-PCM": 29.1}, "energy_without_thermal_terms_by_ωB97M-V_kJ_per_mol": -18.6, "centre": "Si2", "centre's_charge": 1.71, "centre's_neighbours": [{"atoms": "Si2–O6", "group": "O(Si), which leaves", "length_ang": 1.705, "bond_order": 0.68, "charge": -1.03, "hydrogen_bonds_accepted": 0}, {"atoms": "Si2–C1", "group": "CH₃", "length_ang": 1.837, "bond_order": 0.85, "charge": -0.92, "angle_from_the_leaving_atom": 114}, {"atoms": "Si2–C3", "group": "CH₃", "length_ang": 1.838, "bond_order": 0.85, "charge": -0.92, "angle_from_the_leaving_atom": 113}, {"atoms": "Si2–O4", "group": "O(Si)", "length_ang": 1.725, "bond_order": 0.63, "charge": -1.0, "hydrogen_bonds_accepted": 2, "angle_from_the_leaving_atom": 87}]}, {"point": "saddle 1", "what": "Between the two ends of its descents, Si2–O7 forms.", "unstable_mode_per_cm": "66i", "that_mode_mostly_changes": ["Si2–O7"], "free_energy_at_25_C_kJ_per_mol": {"ωB97M-V": 30.4, "PBE0-D3(BJ)": 33.7, "r²SCAN-D4": 31.0, "LC-ωPBE-D3(BJ)": 33.7, "CCSD(T)": 34.3, "ωB97M-V in C-PCM": 32.3}, "energy_without_thermal_terms_by_ωB97M-V_kJ_per_mol": -14.2, "centre": "Si2", "centre's_charge": 1.68, "centre's_neighbours": [{"atoms": "Si2–O6", "group": "O(Si), which leaves", "length_ang": 1.735, "bond_order": 0.63, "charge": -1.05, "hydrogen_bonds_accepted": 0}, {"atoms": "Si2–C1", "group": "CH₃", "length_ang": 1.844, "bond_order": 0.85, "charge": -0.91, "angle_from_the_leaving_atom": 108}, {"atoms": "Si2–C3", "group": "CH₃", "length_ang": 1.845, "bond_order": 0.85, "charge": -0.91, "angle_from_the_leaving_atom": 107}, {"atoms": "Si2–O4", "group": "O(Si)", "length_ang": 1.732, "bond_order": 0.64, "charge": -0.99, "hydrogen_bonds_accepted": 2, "angle_from_the_leaving_atom": 85}, {"atoms": "Si2–O7", "group": "OH₂", "length_ang": 2.776, "bond_order": 0.09, "charge": -0.81, "hydrogen_bonds_accepted": 0, "angle_from_the_leaving_atom": 163}]}, {"point": "intermediate 1", "what": "an adduct", "molecules": "Si₂C₂H₁₀O₃ + 3 H₂O", "free_energy_at_25_C_kJ_per_mol": {"ωB97M-V": 27.7, "PBE0-D3(BJ)": 29.6, "r²SCAN-D4": 24.8, "LC-ωPBE-D3(BJ)": 30.4, "CCSD(T)": 32.3, "ωB97M-V in C-PCM": 28.9}, "energy_without_thermal_terms_by_ωB97M-V_kJ_per_mol": -23.9, "centre": "Si2", "centre's_charge": 1.64, "centre's_neighbours": [{"atoms": "Si2–O6", "group": "O(Si), which leaves", "length_ang": 1.85, "bond_order": 0.49, "charge": -1.08, "hydrogen_bonds_accepted": 0}, {"atoms": "Si2–C1", "group": "CH₃", "length_ang": 1.864, "bond_order": 0.82, "charge": -0.9, "angle_from_the_leaving_atom": 97}, {"atoms": "Si2–C3", "group": "CH₃", "length_ang": 1.864, "bond_order": 0.82, "charge": -0.9, "angle_from_the_leaving_atom": 97}, {"atoms": "Si2–O4", "group": "O(Si)", "length_ang": 1.744, "bond_order": 0.64, "charge": -1.0, "hydrogen_bonds_accepted": 1, "angle_from_the_leaving_atom": 81}, {"atoms": "Si2–O8", "group": "OH₂", "length_ang": 2.01, "bond_order": 0.34, "charge": -0.72, "hydrogen_bonds_accepted": 0, "angle_from_the_leaving_atom": 167}]}, {"point": "saddle 2", "what": "Between the two ends of its descents, Si2–O6 breaks.", "unstable_mode_per_cm": "174i", "that_mode_mostly_changes": ["Si2–O6"], "free_energy_at_25_C_kJ_per_mol": {"ωB97M-V": 52.9, "PBE0-D3(BJ)": 53.3, "r²SCAN-D4": 45.9, "LC-ωPBE-D3(BJ)": 56.5, "CCSD(T)": 59.5, "ωB97M-V in C-PCM": 64.5}, "energy_without_thermal_terms_by_ωB97M-V_kJ_per_mol": 0.5, "centre": "Si2", "centre's_charge": 1.66, "centre's_neighbours": [{"atoms": "Si2–O6", "group": "O(Si), which leaves", "length_ang": 2.38, "bond_order": 0.2, "charge": -1.16, "hydrogen_bonds_accepted": 0}, {"atoms": "Si2–C1", "group": "CH₃", "length_ang": 1.853, "bond_order": 0.84, "charge": -0.91, "angle_from_the_leaving_atom": 89}, {"atoms": "Si2–C3", "group": "CH₃", "length_ang": 1.853, "bond_order": 0.84, "charge": -0.91, "angle_from_the_leaving_atom": 88}, {"atoms": "Si2–O4", "group": "O(Si)", "length_ang": 1.682, "bond_order": 0.71, "charge": -1.0, "hydrogen_bonds_accepted": 1, "angle_from_the_leaving_atom": 73}, {"atoms": "Si2–O8", "group": "OH₂", "length_ang": 1.82, "bond_order": 0.49, "charge": -0.71, "hydrogen_bonds_accepted": 0, "angle_from_the_leaving_atom": 168}]}, {"point": "the products' complex", "molecules": "Si₂C₂H₁₀O₃ + 3 H₂O", "free_energy_at_25_C_kJ_per_mol": {"ωB97M-V": -79.4, "PBE0-D3(BJ)": -81.8, "r²SCAN-D4": -86.5, "LC-ωPBE-D3(BJ)": -79.7, "CCSD(T)": -79.0, "ωB97M-V in C-PCM": -83.9}, "energy_without_thermal_terms_by_ωB97M-V_kJ_per_mol": -126.3, "centre": "Si2", "centre's_charge": 1.72, "centre's_neighbours": [{"atoms": "Si2–O6", "group": "OH(Si), which leaves", "length_ang": 3.81, "bond_order": 0, "charge": -0.91, "hydrogen_bonds_accepted": 1}, {"atoms": "Si2–C1", "group": "CH₃", "length_ang": 1.849, "bond_order": 0.83, "charge": -0.92}, {"atoms": "Si2–C3", "group": "CH₃", "length_ang": 1.855, "bond_order": 0.81, "charge": -0.93}, {"atoms": "Si2–O4", "group": "O(Si)", "length_ang": 1.659, "bond_order": 0.7, "charge": -1.01, "hydrogen_bonds_accepted": 0}, {"atoms": "Si2–O8", "group": "OH", "length_ang": 1.665, "bond_order": 0.74, "charge": -0.9, "hydrogen_bonds_accepted": 1}]}], "barrier": {"at_25_C_kJ_per_mol": {"ωB97M-V": 52.9, "PBE0-D3(BJ)": 53.3, "r²SCAN-D4": 45.9, "LC-ωPBE-D3(BJ)": 56.5, "CCSD(T)": 59.5, "ωB97M-V in C-PCM": 64.5}, "range_over_the_methods_kJ_per_mol": 18.6, "that_range_as_percent_of_ωB97M-V's_barrier": 35, "by_ωB97M-V_it_runs": "from the separate reactants to saddle 2", "its_parts_by_ωB97M-V_kJ_per_mol": {"energy_in_a_vacuum": 38.8, "the_continuum": -38.4, "zero_point_energy": 8.0, "thermal_enthalpy": -1.0, "minus_T_times_entropy": 45.4}, "the_same_rise_by_the_structures'_B3LYP-D4_kJ_per_mol": 42.8}, "rates": [{"celsius": 25, "barrier_by_ωB97M-V_kJ_per_mol": 52.9, "log10_of_the_rate_per_second_in_pure_water": {"ωB97M-V": 3.5, "PBE0-D3(BJ)": 3.5, "r²SCAN-D4": 4.7, "LC-ωPBE-D3(BJ)": 2.9, "CCSD(T)": 2.4, "ωB97M-V in C-PCM": 1.5}}, {"celsius": 80, "barrier_by_ωB97M-V_kJ_per_mol": 62.0, "log10_of_the_rate_per_second_in_pure_water": {"ωB97M-V": 3.7, "PBE0-D3(BJ)": 3.6, "r²SCAN-D4": 4.7, "LC-ωPBE-D3(BJ)": 3.2, "CCSD(T)": 2.7, "ωB97M-V in C-PCM": 2.0}}, {"celsius": 160, "barrier_by_ωB97M-V_kJ_per_mol": 75.4, "log10_of_the_rate_per_second_in_pure_water": {"ωB97M-V": 3.9, "PBE0-D3(BJ)": 3.8, "r²SCAN-D4": 4.7, "LC-ωPBE-D3(BJ)": 3.4, "CCSD(T)": 3.1, "ωB97M-V in C-PCM": 2.5}}], "net_reaction": {"about": "That bond's reaction with the neutral reagent, between separate molecules in the continuum with no explicit water, each at 1 mol/L but for water, which is pure. Against eight measured equilibria, ωB97M-V's net reactions are 28 kJ/mol (109%) too favourable for the four in which HF replaces a borate's OH, and 6 (47%) off on average for the rest.", "smiles": "C[Si]1(C)O[SiH2]O1 + O >> C[Si](C)(O)O[SiH2]O", "free_energy_at_25_C_kJ_per_mol": {"ωB97M-V": -78.6, "PBE0-D3(BJ)": -77.4, "r²SCAN-D4": -82.1, "LC-ωPBE-D3(BJ)": -77.0, "CCSD(T)": -79.1, "ωB97M-V in C-PCM": -83.6}, "energy_without_thermal_terms_by_ωB97M-V_kJ_per_mol": -103.8}, "other_saddles_or_held_points": {"about": "These are the structures' own B3LYP-D4 energies, with no thermal terms, above the reactants' complex. None is on the paths above.", "list": [{"between": ["the reactants' complex", "the products' complex"], "is_a_saddle": true, "energy_kJ_per_mol": 38.8, "changing_bonds_ang": ["Si–O 2.22", "O–H 1.34", "O–H 1.11"]}, {"between": ["the products' complex", "an adduct"], "is_a_saddle": true, "energy_kJ_per_mol": 40.1, "changing_bonds_ang": ["Si–O 2.06", "O–H 1.07", "O–H 1.41"]}, {"between": ["an adduct", "a side reaction's product"], "is_a_saddle": true, "energy_kJ_per_mol": 43.9, "changing_bonds_ang": ["Si–O 2.20", "O–H 1.16", "O–H 1.26"]}]}, "starts_in_the_search": 10262, "series": ["Si(CH₃)₂ in a ring of O and SiH₂, in which what changes is the ring's size", "Si(CH₃)₂–O in the ring Si(CH₃)₂O(SiH₂O) with each etchant"], "structures_ang": {"the separate cluster": ["C 1.125 1.168 1.048", "Si 0.122 0.085 -0.052", "C 0.651 0.072 -1.816", "O -1.561 0.318 0.138", "Si -1.759 -1.229 0.760", "O -0.108 -1.485 0.586", "H 0.759 1.131 2.085", "H 1.082 2.212 0.694", "H 2.181 0.851 1.033", "H 0.601 1.091 -2.234", "H 1.694 -0.275 -1.897", "H 0.010 -0.589 -2.418", "H -2.584 -2.106 -0.092", "H -2.213 -1.246 2.164"], "the reactants' complex": ["C -1.858 0.670 1.225", "Si -1.480 -0.570 -0.077", "C -0.865 -2.194 0.527", "O -0.486 0.080 -1.328", "Si -1.722 -0.093 -2.468", "O -2.700 -0.716 -1.258", "O 1.656 2.080 1.835", "O 2.149 -0.776 -1.300", "O 2.562 -0.462 1.392", "O 0.720 2.620 -0.750", "H -0.952 0.878 1.817", "H -2.630 0.280 1.908", "H -2.216 1.613 0.785", "H 0.035 -2.052 1.147", "H -1.633 -2.680 1.151", "H -0.616 -2.861 -0.313", "H -2.191 1.195 -3.008", "H -1.395 -1.064 -3.527", "H 2.001 1.159 1.719", "H 2.431 2.611 2.072", "H 1.215 -0.488 -1.408", "H 2.159 -1.703 -1.583", "H 2.414 -0.634 0.428", "H 2.028 -1.128 1.852", "H 0.319 1.765 -0.998", "H 1.056 2.471 0.162"], "saddle 1": ["C 1.717 0.288 1.439", "Si 1.229 -0.751 -0.005", "C 1.002 -2.567 0.232", "O 0.164 0.003 -1.144", "Si 1.387 0.141 -2.303", "O 2.444 -0.554 -1.229", "O -1.203 -0.777 1.333", "O -1.148 2.400 -0.530", "O -1.545 1.883 2.126", "O -2.431 -0.974 -1.255", "H 2.779 0.094 1.664", "H 1.123 0.067 2.336", "H 1.612 1.357 1.195", "H 0.497 -2.810 1.176", "H 1.995 -3.046 0.227", "H 0.419 -2.990 -0.602", "H 1.689 1.545 -2.639", "H 1.125 -0.667 -3.509", "H -1.367 0.136 1.657", "H -1.820 -0.888 0.583", "H -0.494 3.092 -0.710", "H -0.692 1.558 -0.752", "H -2.457 2.111 2.360", "H -1.435 2.187 1.191", "H -1.540 -0.583 -1.389", "H -3.050 -0.255 -1.449"], "intermediate 1": ["C -1.020 0.776 -2.223", "Si -1.068 0.562 -0.372", "C -1.483 1.987 0.756", "O -0.538 -0.943 0.332", "Si -2.060 -1.639 0.378", "O -2.706 -0.293 -0.285", "O 2.065 0.754 2.088", "O 0.865 1.110 -0.297", "O 2.547 -0.625 -1.488", "O 1.935 -1.759 0.951", "H -2.028 1.008 -2.600", "H -0.703 -0.170 -2.694", "H -0.327 1.566 -2.545", "H -2.525 2.303 0.598", "H -1.393 1.662 1.806", "H -0.821 2.853 0.611", "H -2.500 -1.945 1.759", "H -2.147 -2.864 -0.451", "H 2.129 -0.212 1.906", "H 1.480 0.828 2.858", "H 1.464 0.522 -0.836", "H 1.256 1.082 0.620", "H 2.478 -1.226 -0.711", "H 2.156 -1.118 -2.226", "H 1.962 -2.658 1.310", "H 0.981 -1.562 0.755"], "saddle 2": ["C -1.064 0.800 -2.207", "Si -0.828 0.627 -0.378", "C -1.439 1.942 0.777", "O -0.601 -0.921 0.239", "Si -2.140 -1.619 0.306", "O -2.979 -0.385 -0.253", "O 2.092 0.811 1.973", "O 0.936 1.071 -0.324", "O 2.584 -0.610 -1.391", "O 1.868 -1.759 1.012", "H -2.096 1.096 -2.441", "H -0.866 -0.162 -2.709", "H -0.375 1.552 -2.623", "H -2.455 2.257 0.502", "H -1.470 1.557 1.809", "H -0.777 2.822 0.758", "H -2.399 -2.030 1.715", "H -2.123 -2.855 -0.525", "H 2.119 -0.171 1.882", "H 1.533 0.985 2.746", "H 1.561 0.465 -0.859", "H 1.352 1.089 0.609", "H 2.493 -1.235 -0.634", "H 2.255 -1.092 -2.166", "H 1.901 -2.647 1.399", "H 0.920 -1.588 0.783"], "the products' complex": ["C -2.279 -0.935 1.513", "Si -0.502 -0.912 1.002", "C 0.545 -2.220 1.797", "O -0.427 -1.104 -0.644", "Si 0.513 -1.073 -1.981", "O 1.428 0.296 -2.052", "O 2.567 1.034 0.383", "O 0.083 0.601 1.375", "O 0.094 2.568 -2.330", "O -1.147 2.701 0.091", "H -2.746 -1.899 1.251", "H -2.372 -0.794 2.602", "H -2.842 -0.131 1.011", "H 1.593 -2.136 1.464", "H 0.182 -3.227 1.531", "H 0.525 -2.125 2.895", "H -0.392 -1.151 -3.149", "H 1.473 -2.198 -1.956", "H 2.325 0.758 -0.530", "H 3.243 0.401 0.669", "H -0.747 1.950 0.595", "H 1.029 0.777 1.124", "H -0.576 2.517 -3.028", "H 0.941 1.161 -2.206", "H -0.416 2.640 -1.481", "H -2.095 2.501 0.055"]}, "run_times": ["search by a learned potential (OrbMol-v2) plus a model of solvation (26 atoms): 660 s on 32 vCPUs (AMD EPYC).", "convergence of saddles, with the descents to their ends, by B3LYP-D4 in C-PCM water, in PySCF, 8 runs (26 atoms): 64 to 2,845 s each on 8 vCPUs (AMD EPYC, Intel Xeon).", "relaxation of the lowest candidates by B3LYP-D4 in C-PCM water, in PySCF, 3 runs (26 atoms): 190 to 442 s each on 8 vCPUs (AMD EPYC, Intel Xeon).", "vibrations by B3LYP-D4 in C-PCM water, in PySCF, 6 runs (17 to 26 atoms): 228 to 902 s each on 16 vCPUs (AMD EPYC, Intel Xeon).", "def2-TZVPD single points in PySCF, in four functionals in SMD water, and in ωB97M-V also in C-PCM and a vacuum, 10 runs (3 to 26 atoms): 18 to 1,062 s each on 4 vCPUs (AMD EPYC).", "search by a learned potential (OrbMol-v2) plus a model of solvation, 3 runs (12 to 17 atoms): 17 to 287 s each on 16 vCPUs (AMD EPYC, Intel Xeon).", "relaxation of the lowest candidates by B3LYP-D4 in C-PCM water, in PySCF, 4 runs (3 to 17 atoms): 17 to 349 s each on 4 vCPUs (AMD EPYC).", "vibrations by B3LYP-D4 in C-PCM water, in PySCF, 3 runs (3 to 14 atoms): 7 to 333 s each on 4 vCPUs (AMD EPYC, Intel Xeon).", "search by a learned potential (OrbMol-v2) plus a model of solvation (3 atoms): 10 s on 4 vCPUs (AMD EPYC)."]}